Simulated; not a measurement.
{"formula": "SiO2", "space_group": "P3_221", "property": "point defect", "of": {"defect": "P on Si's site"}, "method": {"name": "HSE06 supercell at one k-point, with the atoms relaxed from where r²SCAN left them after a search in PBEsol, and corrected for its size, with r²SCAN's changes of energy in a larger supercell of 162 atoms", "program": "VASP 6.6.1, with our DFT code for the band gap and the permittivities, and pydefect 0.10.1 for the correction", "known_error": "Twenty donors' levels were 0.13 eV from measured ones on average, but the eight deeper than 0.1 eV were 0.3 off and the worst 1.2; those tests had no larger supercell and no relaxation in the hybrid."}, "notes": ["Charges from +1 to −1 were calculated, in a supercell of 72 atoms whose images lie 9.8 Å apart. There, at one mean-value k-point, away from Γ, VASP relaxed ten defect structures with PBEsol, and then, with r²SCAN, the best at each charge that the defect held. A relaxation stops, often at its first step in the second functional, once it is predicted to gain under 4 meV more in the first or 8 meV in the second, and that gain is counted. One that runs out of steps may have up to 50 meV left. The size correction (after Kumagai and Oba) uses a static permittivity of 4.4 to 4.6 by axis.", "Only the nearest neighbours are listed, so longer bonds may be left out.", "The remaining notes are on the crystal's structure and ground state.", "The gap in r²SCAN is typically 20 to 30% too narrow, by our tests."], "caution": "Some of these results are doubtful; see the notes after them.", "values": {"host_band_gap_eV": 7.81, "stable_charges": [1, -1], "transition_levels": [{"charges": "+1/-1", "above_valence_band_eV": 6.09, "below_conduction_band_eV": 1.72}]}, "structure": {"cell": {"a": 4.923, "c": 5.418}, "sites": [["Si", "3a", 0.4693, 0, "2/3"], ["O", "6c", 0.1448, 0.7315, 0.5483]], "relaxed_in": "r²SCAN", "starting_structure": "a measured one from the Crystallography Open Database"}, "ground_state": {"method": "r²SCAN", "program": "our DFT code", "energy_above_hull_meV_per_atom": 0, "magnetic_order": "none"}, "notes_on_the_results": {"notes": ["VASP then relaxed the perfect cell and three of the defect's structures in HSE06, on the same lattice. The perfect cell's atoms moved by up to 0.02 Å, which gained 0.05 eV, and the defect's structures were given the same moves beforehand. The valence-band top is the perfect cell's highest level, moved by r²SCAN's step from its k-point to the true top. The gap of 7.81 eV is HSE06's by our DFT code on r²SCAN's structure, plus the 0.03 eV by which relaxing widened it at the cell's k-point.", "With r²SCAN, VASP also relaxed the states that are stable or nearly so in a larger supercell, of 162 atoms whose images lie 13.8 Å apart, and corrected them likewise. That changed their energies by −0.02 eV at +1, −0.11 eV at 0 and −0.12 eV at −1. HSE06 wasn't run in that cell, and its energies at those charges are given the same changes.", "As the Fermi level rises through the gap, the defect's charge goes from +1 to −1. (+1/−1) lies 6.09 eV above the valence-band top and 1.72 eV below the conduction-band bottom. It takes more than one electron at once (negative U), and there the charge 0 lies 0.32 eV higher.", "Counting from the valence-band top, the study from r²SCAN's energies, in HSE06's gap of 7.78 eV on r²SCAN's structure, has (+1/−1) at 6.08 eV.", "At a charge of +1, it has 4 O at 1.52 Å, where Si had 4 O at 1.61 Å. At a charge of −1, it has 4 O at 1.64 to 1.90 Å, where Si had 4 O at 1.61 Å, and lies 0.3 Å off the site, and one O atom has moved 1.0 Å off its site.", "The defect's own relaxation in HSE06 gained 0.01 eV at +1, 0.01 eV at 0 and 0.02 eV at −1.", "The following capture's numbers are only for information, and aren't settled, since one of its two states isn't counted as stable. At a charge of −1 the defect can capture a hole from the valence-band top, which frees 5.78 eV. The atoms then move, by 8.6 amu^½ Å in mass-weighted distance, and give 1.95 eV to phonons, so the emission peaks at 3.82 eV. Of that relaxation, 0.38 eV is the correction for the cell's size, mostly for the ions' polarisation beyond it. The motion and its forces are only those within the cell. By the forces that set off that motion, the phonons' mean energy is 81 meV, and so the Huang–Rhys factor is 24. That makes the band 0.94 eV wide at half its height in the cold, and 0.98 eV at 300 K. The two states' parabolas cross 1.9 eV up, which is the classical barrier to capture without light. Any error in HSE06's gap passes into these energies. This capture is at the level (0/−1), 5.78 eV above the valence-band top and 2.03 eV below the conduction-band bottom. That isn't among the levels above, since the state at a charge of 0 misses being stable by 0.32 eV where it comes nearest. In that state, with one unpaired electron and 91% of the atoms' spin on one P and two O, it has 4 O at 1.58 to 1.68 Å, where Si had 4 O at 1.61 Å.", "HSE06 often makes so wide a gap too narrow, by a few tenths of an eV or, in the widest, by over 2 eV, so levels may lie further from one edge or both than is given, and one just inside the true gap may be missed."]}, "run_times": {"this_property": ["Our DFT code, r²SCAN single point (9 atoms, 5×5×5 k-mesh): 3 s on 4 vCPUs (AMD EPYC).", "Our DFT code, HSE06 single point with band energies (9 atoms, 4×4×4 k-mesh, bands at 3 k-points): 11 s on 16 vCPUs (AMD EPYC).", "Our DFT code, r²SCAN single point with band energies (9 atoms, 180 k-points, bands at 4 k-points): 4 s on 4 vCPUs (AMD EPYC).", "Our DFT code, r²SCAN DFPT Γ-point phonons, permittivity and Born charges with their ground state (9 atoms, 5×5×5 k-mesh, 5×5×5 k-mesh for the density and further k-points of its own for the field's response): 11 s on 16 vCPUs (AMD EPYC).", "pydefect, finite-size charge corrections, 14 runs: 1 to 3 s each on 4 vCPUs, summing to 30 s.", "Its runs, timed or not, include those on the perfect crystal, and the semilocal search for the defect's structures."]}}